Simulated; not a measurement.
{"formula": "Ti2NbO6", "space_group": "P-31m", "property": "altermagnetism and spin splitting", "method": {"name": "r²SCAN+U (U = 1.4 eV on Ti)", "program": "dft", "known_error": "Its classing of a given order agreed with a second analysis for all 137 antiferromagnets in our tests, so it is as sure as the calculated order and structure."}, "notes": ["These values belong to the calculated collinear order, which may well not be the real one, and another order would have others.", "The remaining notes are on the crystal's structure and ground state.", "r²SCAN+U can choose the wrong magnetic order, or give one to a crystal that really has none.", "A U can give moments to a compound with one d electron that really has none, as it does the metal SrVO₃, and VO₂, whose ions really pair."], "caution": "The crystal's structure or ground state is in some doubt; see the notes after the results.", "structure": {"cell": {"a": 4.991, "c": 4.469}, "sites": [["Ti", "2c", "1/3", "2/3", 0], ["Nb", "1b", 0, 0, 0.5], ["O", "6k", 0.3286, 0, 0.243]], "relaxed_in": "r²SCAN+U (U = 1.4 eV on Ti)", "starting_structure": "a calculated one from the Alexandria database"}, "values": {"is_altermagnet": false, "largest_spin_moment_within_a_sphere_μB": 0.32}, "ground_state": {"method": "r²SCAN+U", "program": "dft", "energy_above_hull_meV_per_atom": 50, "magnetic_order": "antiferromagnetic", "kind_of_order_is_decided_in_this_method": false}, "notes_on_the_results": {"notes": ["In the calculated order, spins are opposed in 2/3 of the Ti–Ti pairs at 2.88 Å. The real crystal's pattern can be another.", "It isn't an altermagnet, since a translation takes one spin's atoms to the other's, which makes the two spins' bands the same at every k-point. None of the orders that were searched is one.", "The remaining notes are on the crystal's structure and ground state.", "The magnetic order is undecided, since the states that were compared may fill their orbitals differently.", "In its magnetic order, a distortion strains the crystal by up to 1.3% and shifts atoms by up to 0.06 Å, which is averaged out in the structure that is given."]}}